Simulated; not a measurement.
{"material": "HfW₂ on InGaAs₂(110)", "family": "metallic compounds on III–V and II–VI semiconductors", "design": {"semiconductor": "InGaAs2", "face": "(110)", "contact": "HfW2"}, "name": "HfW₂ on InGaAs₂(110)", "semiconductor": "InGaAs2", "semiconductor_face": "(110)", "contact": "HfW2", "contact_structure": "relaxed from COD 1538989", "contact_space_group": "Fd-3m", "spin": "none, so any magnetic order is left out", "terminating_element": null, "segregated_element": null, "method": "Periodic cells of alternating semiconductor and contact, each with two interfaces and its own orientation of the contact, which takes the strain. The learned potential PET-MAD chose each cell's endings and arrangement. Our DFT code then relaxed all but the semiconductor's middle in r²SCAN (PAW, 480 eV). A barrier joins r²SCAN's Fermi level to the bulk's HSE06 band edges through the electrostatic potential in that middle, with spin–orbit coupling in the valence edge. It and the interface energy are means of the cell's two interfaces. The interface energy is against the bulk semiconductor and the strained contact, whose strain energy is the learned potential's, at the chemical potentials given, which are in the middle of any range that is left free, and against the pure element for any added atoms. That with no reservoir has each cell at the potentials that favour it least, of those that the two crystals allow with the difference between the two mixed elements held as given. A relaxation has settled once its forces are under 0.12 eV/Å and the next step promises under 0.03 eV, or once they are under 0.35 eV/Å and two steps have gained under 0.03 eV.", "check_against_measurements": {"summary": "This method failed its comparison with measurements on such contacts. Against 47 published barriers of cleanly laid contacts on III–V crystals, nearly all pure metals and two on an antimony-covered face, it was 0.30 eV off (root mean square), and 0.19 eV too low on average. The difference between two contacts on one crystal was 0.22 eV off, which is worse than the 0.17 eV of predicting none, though the difference between two semiconductors under one metal did beat that. These compounds, the ordered alloys and interface energies are unchecked. So these values are this method's, and aren't known to be a real contact's.", "properties": {}}, "notes": ["arsenic's chemical potential is against its layers as r²SCAN relaxed them, which lie much further apart than in grey arsenic", "every interface is clean and at 0 K; the search lets the outer 3 to 4 Å of each crystal mix, which for a reactive metal can take up most or all of the contact, as that may be only 11 Å thick", "the search is short and can miss the lowest arrangement, and the barriers have no image lowering or band bending", "the k-mesh is shifted to leave out the zone's centre, so states at a band's very edge aren't sampled; a negative barrier means that the Fermi level lies in the band, and its size is rough", "VASP supplied the band edges' small steps from the k-mesh to the true extrema, and the spin–orbit shift", "the two mixed elements' chemical potentials differ as the energies of formation of InAs and GaAs do, or as nearly as the contact allows", "InGaAs₂ is an ordered crystal, which stands for the alloy with equal parts"], "caution": "Some of these results are doubtful; see the notes after them.", "electron_barrier_eV": -0.35, "hole_barrier_eV": 0.87, "hse06_band_gap_eV": 0.52, "interface_energy_J_per_m2": 0.63, "interface_energy_with_no_reservoir_J_per_m2": 0.91, "values_are": "means over the cells", "cells_without_a_result": 0, "barrier_standard_error_eV": 0.14, "barrier_standard_error_is": "from the 0.14 eV by which such a contact's cells usually scatter", "chemical_potentials_against_the_elements_eV": {"In": -0.36, "Ga": -0.49, "As": -0.36, "Hf": -0.25, "W": -0.12}, "cells": [{"contact_face": "(110)", "contact_strains_percent": [-4.4, -5.2], "area_angstrom2": 73.8, "formula": "As39Ga18Hf22In18W32", "electron_barrier_eV": -0.35, "hole_barrier_eV": 0.87, "interface_energy_J_per_m2": 0.63, "rough_electron_barriers_at_the_semiconductors_upper_and_lower_faces_from_the_field_in_its_middle_eV": [-0.42, -0.28], "k_mesh": [4, 4, 1], "largest_force_eV_per_angstrom": 0.113, "relaxation_settled": true, "thickest_mixed_layer_angstrom": 2.0, "contact_atoms": 54, "contact_atoms_over_3.6_angstrom_from_the_semiconductors": 24, "structure_from_the_learned_potential": {"lattice_angstrom": [[4.154, 5.92, 0.0], [-8.308, 5.92, 0.0], [-4.175, -0.253, 38.117]], "species": ["W", "Hf", "Hf", "Hf", "W", "Hf", "W", "W", "W", "Ga", "W", "W", "Ga", "Ga", "Hf", "Hf", "Hf", "W", "As", "Hf", "As", "As", "As", "As", "As", "In", "In", "In", "Ga", "Ga", "Ga", "As", "As", "As", "As", "In", "As", "In", "As", "In", "Ga", "As", "Ga", "As", "Ga", "As", "As", "In", "As", "In", "As", "In", "Ga", "As", "Ga", "As", "Ga", "As", "As", "In", "As", "In", "As", "In", "Ga", "As", "Ga", "As", "Ga", "As", "As", "As", "As", "In", "In", "In", "Ga", "Ga", "As", "Ga", "As", "As", "As", "In", "Hf", "In", "In", "As", "As", "Hf", "As", "As", "As", "W", "W", "W", "W", "Hf", "Hf", "Hf", "Hf", "W", "W", "W", "W", "Hf", "Hf", "Hf", "Hf", "W", "W", "W", "W", "W", "W", "W", "W", "W", "W", "Hf", "Hf", "W", "W", "Hf", "Hf", "W", "W", "W", "W"], "cartesian_positions_angstrom": [[-5.944, 5.969, -14.947], [-3.368, 7.484, -14.917], [-4.422, 10.41, -14.934], [-0.254, 7.458, -14.904], [-1.835, 2.998, -14.898], [0.76, 4.502, -14.9], [0.263, 1.536, -14.91], [-3.885, 4.504, -14.834], [-5.882, 8.162, -13.515], [-1.753, 5.157, -13.445], [-1.861, 9.682, -13.437], [2.287, 6.795, -13.443], [-7.535, 5.884, -12.641], [2.207, 4.489, -12.469], [-3.471, 3.068, -12.195], [-4.404, 6.009, -12.172], [-0.133, 2.812, -12.164], [-3.922, 9.075, -11.987], [-1.874, 7.631, -11.874], [0.112, 5.954, -11.647], [-6.283, 7.44, -11.025], [2.306, 7.108, -10.844], [-4.21, 4.72, -9.635], [-4.233, 10.639, -9.611], [-0.004, 4.646, -9.308], [-2.157, 9.039, -9.367], [-2.14, 3.195, -9.113], [-6.195, 9.087, -8.929], [-4.104, 5.892, -7.324], [-4.151, 11.792, -7.306], [-0.013, 5.98, -7.209], [-2.077, 7.336, -7.356], [2.086, 7.286, -7.255], [-6.213, 7.189, -7.2], [-4.154, 4.557, -5.193], [-2.077, 8.88, -5.193], [-4.154, 10.478, -5.193], [-6.231, 8.88, -5.193], [0.0, 4.557, -5.193], [-2.077, 2.96, -5.193], [-4.154, 5.92, -3.116], [-2.077, 7.283, -3.116], [-8.308, 5.92, -3.116], [-6.231, 7.283, -3.116], [0.0, 5.92, -3.116], [2.077, 7.283, -3.116], [-4.154, 4.557, -1.038], [-2.077, 8.88, -1.038], [-4.154, 10.478, -1.038], [-6.231, 8.88, -1.038], [0.0, 4.557, -1.038], [-2.077, 2.96, -1.038], [-4.154, 5.92, 1.038], [-2.077, 7.283, 1.038], [-8.308, 5.92, 1.038], [-6.231, 7.283, 1.038], [0.0, 5.92, 1.038], [2.077, 7.283, 1.038], [-4.154, 4.557, 3.116], [-2.077, 8.88, 3.116], [-4.154, 10.478, 3.116], [-6.231, 8.88, 3.116], [0.0, 4.557, 3.116], [-2.077, 2.96, 3.116], [-4.154, 5.92, 5.193], [-2.077, 7.283, 5.193], [-8.308, 5.92, 5.193], [-6.231, 7.283, 5.193], [0.0, 5.92, 5.193], [2.077, 7.283, 5.193], [-4.136, 10.456, 7.172], [-4.162, 4.483, 7.256], [-0.023, 4.553, 7.337], [-6.246, 8.941, 7.211], [-2.092, 8.823, 7.322], [-2.055, 2.9, 7.332], [-4.248, 6.192, 8.949], [-4.06, 12.046, 8.989], [-6.21, 7.547, 9.417], [0.081, 5.731, 9.531], [-2.035, 7.124, 9.432], [2.069, 7.332, 9.59], [-3.607, 10.732, 10.998], [-2.482, 8.28, 11.719], [2.457, 5.867, 11.773], [-7.443, 7.541, 12.039], [-0.206, 4.39, 12.113], [-4.663, 7.001, 12.566], [-3.611, 4.044, 12.684], [-6.119, 4.881, 13.126], [-5.758, 9.818, 13.732], [2.14, 7.591, 13.736], [-1.506, 6.638, 13.773], [-1.842, 4.207, 14.659], [0.236, 2.784, 14.733], [-6.018, 7.258, 14.789], [-3.897, 5.728, 14.784], [-3.393, 8.647, 14.943], [-0.257, 8.686, 15.016], [0.738, 5.668, 15.024], [-4.38, 11.707, 15.082], [-5.989, 4.975, 16.18], [-1.83, 2.037, 16.292], [-6.004, 9.419, 16.297], [-1.862, 6.422, 16.313], [-4.449, 7.186, 17.631], [-3.398, 4.245, 17.628], [-0.291, 4.227, 17.633], [-7.536, 7.211, 17.656], [-3.9, 10.163, 17.659], [-1.836, 8.688, 17.658], [0.235, 7.193, 17.673], [2.321, 5.721, 17.683], [-5.991, 9.417, 19.056], [-1.851, 6.458, 19.06], [-1.836, 2.026, 19.055], [-5.984, 4.988, 19.032], [0.243, 2.757, 20.439], [-3.936, 5.712, 20.446], [-4.422, 11.629, 20.445], [-0.294, 8.678, 20.439], [-1.848, 4.24, 20.44], [-5.989, 7.188, 20.451], [-3.394, 8.695, 20.452], [0.757, 5.723, 20.43], [-1.835, 2.028, 21.81], [-5.992, 4.982, 21.9], [-1.857, 6.447, 21.819], [-6.0, 9.413, 21.824]]}, "structure_relaxed_in_r2scan": {"lattice_angstrom": [[4.154, 5.92, 0.0], [-8.308, 5.92, 0.0], [-4.153, -0.264, 38.169]], "species": ["W", "Hf", "Hf", "Hf", "W", "Hf", "W", "W", "W", "Ga", "W", "W", "Ga", "Ga", "Hf", "Hf", "Hf", "W", "As", "Hf", "As", "As", "As", "As", "As", "In", "In", "In", "Ga", "Ga", "Ga", "As", "As", "As", "As", "In", "As", "In", "As", "In", "Ga", "As", "Ga", "As", "Ga", "As", "As", "In", "As", "In", "As", "In", "Ga", "As", "Ga", "As", "Ga", "As", "As", "In", "As", "In", "As", "In", "Ga", "As", "Ga", "As", "Ga", "As", "As", "As", "As", "In", "In", "In", "Ga", "Ga", "As", "Ga", "As", "As", "As", "In", "Hf", "In", "In", "As", "As", "Hf", "As", "As", "As", "W", "W", "W", "W", "Hf", "Hf", "Hf", "Hf", "W", "W", "W", "W", "Hf", "Hf", "Hf", "Hf", "W", "W", "W", "W", "W", "W", "W", "W", "W", "W", "Hf", "Hf", "W", "W", "Hf", "Hf", "W", "W", "W", "W"], "cartesian_positions_angstrom": [[-5.952, 5.965, -14.934], [-3.399, 7.495, -14.942], [-4.421, 10.42, -14.943], [-0.258, 7.486, -14.931], [-1.829, 3.014, -14.885], [0.774, 4.511, -14.909], [0.252, 1.542, -14.894], [-3.87, 4.5, -14.829], [-5.886, 8.186, -13.512], [-1.732, 5.18, -13.431], [-1.864, 9.69, -13.434], [2.32, 6.782, -13.433], [-7.529, 5.849, -12.647], [2.227, 4.498, -12.469], [-3.419, 3.068, -12.192], [-4.422, 5.965, -12.178], [-0.128, 2.843, -12.166], [-3.903, 9.066, -11.968], [-1.833, 7.582, -12.008], [0.15, 5.98, -11.603], [-6.231, 7.409, -11.004], [2.38, 7.077, -10.816], [-4.244, 4.698, -9.622], [-4.293, 10.697, -9.6], [-0.052, 4.652, -9.273], [-2.206, 9.018, -9.445], [-2.164, 3.173, -9.114], [-6.234, 9.091, -8.964], [-4.109, 5.894, -7.345], [-4.139, 11.787, -7.317], [-0.018, 5.994, -7.218], [-2.091, 7.353, -7.361], [2.09, 7.276, -7.235], [-6.215, 7.203, -7.196], [-4.154, 4.557, -5.193], [-2.077, 8.88, -5.193], [-4.154, 10.478, -5.193], [-6.231, 8.88, -5.193], [0.0, 4.557, -5.193], [-2.077, 2.96, -5.193], [-4.154, 5.92, -3.116], [-2.077, 7.283, -3.116], [-8.308, 5.92, -3.116], [-6.231, 7.283, -3.116], [0.0, 5.92, -3.116], [2.077, 7.283, -3.116], [-4.154, 4.557, -1.038], [-2.077, 8.88, -1.038], [-4.154, 10.478, -1.038], [-6.231, 8.88, -1.038], [0.0, 4.557, -1.038], [-2.077, 2.96, -1.038], [-4.154, 5.92, 1.038], [-2.077, 7.283, 1.038], [-8.308, 5.92, 1.038], [-6.231, 7.283, 1.038], [0.0, 5.92, 1.038], [2.077, 7.283, 1.038], [-4.154, 4.557, 3.116], [-2.077, 8.88, 3.116], [-4.154, 10.478, 3.116], [-6.231, 8.88, 3.116], [0.0, 4.557, 3.116], [-2.077, 2.96, 3.116], [-4.154, 5.92, 5.193], [-2.077, 7.283, 5.193], [-8.308, 5.92, 5.193], [-6.231, 7.283, 5.193], [0.0, 5.92, 5.193], [2.077, 7.283, 5.193], [-4.131, 10.474, 7.17], [-4.165, 4.495, 7.24], [-0.035, 4.556, 7.296], [-6.242, 8.949, 7.218], [-2.094, 8.825, 7.339], [-2.066, 2.896, 7.347], [-4.265, 6.247, 8.93], [-4.069, 12.075, 9.0], [-6.237, 7.581, 9.421], [0.074, 5.692, 9.529], [-2.027, 7.125, 9.417], [2.029, 7.319, 9.56], [-3.666, 10.8, 11.03], [-2.462, 8.311, 11.711], [2.389, 5.856, 11.762], [-7.49, 7.514, 12.09], [-0.211, 4.391, 12.128], [-4.641, 6.949, 12.502], [-3.566, 4.047, 12.639], [-6.113, 4.864, 13.136], [-5.732, 9.802, 13.666], [2.114, 7.607, 13.688], [-1.53, 6.689, 13.782], [-1.849, 4.229, 14.64], [0.227, 2.773, 14.704], [-6.014, 7.222, 14.747], [-3.896, 5.72, 14.792], [-3.407, 8.631, 14.908], [-0.239, 8.695, 15.047], [0.748, 5.664, 14.984], [-4.375, 11.701, 15.034], [-5.982, 4.978, 16.176], [-1.813, 2.049, 16.276], [-5.999, 9.395, 16.259], [-1.872, 6.416, 16.327], [-4.446, 7.172, 17.645], [-3.386, 4.254, 17.664], [-0.282, 4.209, 17.644], [-7.524, 7.216, 17.652], [-3.899, 10.153, 17.637], [-1.828, 8.682, 17.656], [0.248, 7.195, 17.68], [2.327, 5.709, 17.667], [-5.978, 9.413, 19.057], [-1.838, 6.45, 19.076], [-1.831, 2.014, 19.065], [-5.984, 4.984, 19.055], [0.246, 2.755, 20.465], [-3.912, 5.715, 20.481], [-4.425, 11.629, 20.471], [-0.278, 8.676, 20.476], [-1.829, 4.24, 20.481], [-5.988, 7.195, 20.476], [-3.374, 8.696, 20.478], [0.771, 5.719, 20.478], [-1.82, 2.022, 21.876], [-5.972, 4.998, 21.929], [-1.837, 6.45, 21.884], [-5.978, 9.406, 21.879]]}}], "notes_on_the_results": {"notes": ["in cell 1 the two interfaces together are rich in the semiconductor's anions, as the search could choose among a face's endings and add atoms; a real contact with fewer to draw on could have another barrier", "at electron barriers under 0.17 eV the Fermi level is inside r²SCAN's own conduction band, whose electrons may hold the barrier up", "in its cell the two crystals have mixed, so the interface isn't abrupt: the barrier there is that of the mixed layer found, and not of the contact's own crystal and face, and the interface energy includes the heat of that reaction, as far as this thin cell and short search let it go", "the search could add or remove atoms at the chemical potentials given, as if from a reservoir, and the interface energy includes what that gained; had the two crystals been their only source, with pure elements left over or the alloy's proportions shifted, the same cells would give 0.91 J/m², or less if those elements reacted in turn", "the calculated gap is 0.2 to 0.4 eV narrower than the measured one"]}, "run_times": ["structure search with the learned potential PET-MAD (129 atoms): 691 s on 16 vCPUs (AMD EPYC).", "r²SCAN relaxation in our DFT code (129 atoms): 197 s on 16 vCPUs (Intel Xeon).", "r²SCAN single point in our DFT code (129 atoms): 4,666 s on 16 vCPUs (Intel Xeon)."]}